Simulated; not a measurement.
{"formula": "Sr6Zn2Bi", "space_group": "Immm", "property": "Bader charges", "method": {"name": "r²SCAN, with Bader's analysis of the density", "program": "our DFT code", "known_error": "In our tests on over 100 crystals, our DFT code's and VASP's mean charges of an element differed by 0.01 e in the median, and by about 0.3 e at most, in perchlorates, where our DFT code's match a calculation with all the electrons."}, "notes": ["Sites are numbered by element in the order of the structure's list, and are given only where an element's atoms differ by 0.05 e or more.", "A Bader charge is not an oxidation state: in a salt it's usually smaller, and in an alloy it also counts how the atoms share the space.", "Our own script averages the atoms' charges, and gives any maximum of the density on a bond between two like atoms of a non-metal or metalloid to those atoms.", "Electrons between the atoms, as in an electride, count as an atom's unless the density has a maximum there.", "The values leave out spin–orbit coupling."], "caution": "The crystal's structure or ground state is in some doubt; see the notes after the results.", "structure": {"cell": {"a": 10.713, "b": 11.37, "c": 11.421}, "sites": [["Sr", "8l", 0, 0.3034, 0.2448], ["Sr", "8m", 0.1915, 0, 0.1689], ["Sr", "8n", 0.2706, 0.3227, 0], ["Zn", "4g", 0, 0.1536, 0], ["Zn", "4i", 0, 0, 0.3927], ["Bi", "2b", 0, 0.5, 0.5], ["Bi", "2d", 0.5, 0, 0.5]], "relaxed_in": "r²SCAN", "starting_structure": "a calculated one from the Alexandria database"}, "values": {"mean_charges_e": {"Sr": 0.98, "Zn": -1.84, "Bi": -2.2}, "charges_of_unlike_sites_e": {"Sr1": 0.69, "Sr2": 1.1, "Sr3": 1.15, "Zn1": -1.97, "Zn2": -1.71, "Bi1": -2.28, "Bi2": -2.13}, "mean_basin_volumes_Å3": {"Sr": 30.6, "Zn": 47.4, "Bi": 69.4}}, "ground_state": {"method": "r²SCAN", "program": "our DFT code", "energy_above_hull_meV_per_atom": 56, "magnetic_order": "ferrimagnetic", "kind_of_order_is_decided_in_this_method": false}, "notes_on_the_results": {"notes": ["The remaining notes are on the crystal's structure and ground state.", "The magnetic order is undecided, since the lowest states are too close to rank with confidence. DFT often gives a metal weak moments that the real one lacks, so this one's may not be real."]}, "run_times": {"this_property": ["Our DFT code, r²SCAN single point with Bader charges, 2 runs (18 atoms, 5×5×5 k-mesh, spin-polarised): 60 s to 3.9 min each on 16 vCPUs."]}}